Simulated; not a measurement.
{"step": "the O vacancy + H₂ → 2 H on its cations", "site": "a vacancy of O", "place": "1.3 Å into the amorphous InGaZnO₄ from interface 2, amorphous InGaZnO₄ over amorphous SiO₂", "stack": "amorphous SiO₂ on amorphous InGaZnO₄ (model 2)", "series": ["the reactions of one O vacancy (at O227, a vacancy of O) in a stack of amorphous SiO₂ on amorphous InGaZnO₄ (model 2), by the reagent", "the step the O vacancy + H₂ → 2 H on its cations, at the O vacancy of amorphous InGaZnO₄ in a stack of amorphous SiO₂ on amorphous InGaZnO₄ (model 2), by its depth at interface 2, amorphous InGaZnO₄ over amorphous SiO₂"], "model": "The clean cell has 245 atoms and is 11.0 × 11.0 Å in the plane. It repeats 14 Å of amorphous InGaZnO₄ and 13 Å of amorphous SiO₂, with no vacuum. The periodic stack has 14 Å of amorphous InGaZnO₄ and 13 Å of amorphous SiO₂, with two abrupt interfaces and no hydrogen. Both glasses were melted and quenched together, with walls to keep their cations from mixing, on the learned potential NEP89, and then annealed on the learned potential PET-MAD, while a restraint kept the layers from polarising along the normal. This one was chosen from 8 that r²SCAN relaxed, by their energies, gaps, built-in fields and odd coordinations. r²SCAN aged it by keeping whichever of 280 local disturbances lowered it, and relaxed its atoms and its period at a fixed area. It is one model of many possible local structures.", "method": "Plane-wave PAW DFT in our DFT code, with waves that fade out about a cutoff of 510 eV and end at 561, the one k-point (¼, ¼, ¼) and 0.01 eV of Gaussian smearing. A model of springs sketched routes for this step, with its possible partners and the sides from which they meet. PET-MAD and another learned potential followed those, and proposed 3 routes. The meta-GGA r²SCAN took a single point at each one's top, and relaxed the ends of the lowest 2, with all atoms free in a fixed lattice. It ran a climbing-image nudged elastic band of five inner images on 2 of them, and the one with about the lowest top is given, with a preference for the named bonds and for low ends. That path dipped under an end, so it was run again from the dip. The screened hybrid HSE06 then relaxed that route's ends and band again. The values in the double range-separated hybrid HISS are single points on HSE06's structures. The values in r²SCAN+rVV10 and the GGA RPBE are single points on r²SCAN's structures. The periodic images of each stage's fitted dipole are removed by this study's own model of layered dielectrics. Every functional's start, top and end were solved with a search for lower electronic states. This is one step at one site of one model, and another mechanism can be lower. The energies have no vibrations, tunnelling or temperature.", "known_errors": "Against 10 measured activation energies of H₂'s reaction with dangling bonds and of the H's loss, with zero-point terms, HSE06 was 0.35 eV off on average (16% of their size). That missed our marks, but beat predicting no change between like cases. The others' mean misses were: HISS 0.36 eV (17%), r²SCAN 0.39 eV (18%). At the Si and Ge of a channel, its barriers counted from H₂ in the gas were on average 0.33 eV too low (21%), and its energies to free an H atom 0.48 eV too high (18%). Some of the measured barriers count from H₂ dissolved in the oxide, which could move that first error by 0.1 eV (6%) either way. Those are all in Si, SiGe, SiC or SiO₂, and no other material's, passivant's or step's energy was checked. In 162 cases drawn at random, a wider search from another seed found a top over 0.1 eV lower in r²SCAN for 11, by up to 1.05 eV (65% of its barrier). In 124 cases, VASP's r²SCAN barrier on the same structures differed by 0.01 eV on average (0.9%). A site alone was relaxed once from the clean stack's structure, with no search for lower forms. ", "notes": ["In HSE06 and r²SCAN the program warned that an end may lie above its minimum, which would make the barrier from it too low.", "In HSE06 the path passes a well of at least 0.78 eV, so it is more than one step, and only one of its tops was climbed.", "In HSE06 the path dips at least 0.77 eV under its start on that side of the top, so the barrier from that dip is higher.", "In r²SCAN the path passes a well of at least 0.40 eV, so it is more than one step, and only one of its tops was climbed.", "In r²SCAN the path dips at least 0.38 eV under its start on that side of the top, so the barrier from that dip is higher.", "The two paths differ in whether Ga14–H247 changes, so some of the functionals' spread may come from that.", "In HSE06, HISS, r²SCAN, r²SCAN+rVV10 and RPBE the start has two electrons in the stack's own bands, or on atoms further from the site. Its energy then may depend on this thin cell, so no barrier or reaction energy uses it."], "conventions": "The reaction energy is the end's less the start's. Each is this route's own local minimum, with the reactants or the products side by side, and their lowest form can lie well under it. Atoms keep their numbers in the clean stack, but for added ones and the site's own H, which follow those, and z runs across the layers. Each near atom is given in one periodic image, so a bond may cross the cell's edge. An IAO charge is an atom's charge in our DFT code's intrinsic atomic orbitals.", "bonds_in_HSE06": {"broken": ["In35–O69", "Zn53–O73", "H246–H247"], "formed": ["In22–H246", "In26–O73", "In35–H247", "Zn53–O92", "Zn53–H246"]}, "reverse_barrier_eV": {"HSE06": 1.41, "HISS": 1.56, "r²SCAN": 1.37, "r²SCAN+rVV10": 1.37, "RPBE": 1.21}, "eV over the neutral site alone and H₂ in the gas": {"top": {"HSE06": 1.77, "HISS": 1.77, "r²SCAN": 1.63, "r²SCAN+rVV10": 1.53, "RPBE": 2.13}, "end": {"HSE06": 0.36, "HISS": 0.2, "r²SCAN": 0.26, "r²SCAN+rVV10": 0.16, "RPBE": 0.92}}, "paths": {"HSE06": {"distance_along_it_angstrom": [0.0, 1.12, 3.15, 4.27, 6.42, 8.41, 10.02], "uncorrected_energy_eV": [0.0, 0.01, -0.77, -0.77, 0.17, -1.23, -1.24], "lengths_angstrom": {"In22–H246": [2.29, 2.38, 2.43, 2.5, 2.21, 1.85, 1.91], "In26–O73": [3.16, 3.15, 3.17, 3.11, 2.85, 3.45, 2.35], "In35–O69": [2.31, 2.36, 3.09, 3.09, 2.91, 2.67, 2.9], "In35–H247": [3.11, 3.85, 3.64, 2.93, 1.99, 1.74, 1.81], "Zn53–O73": [2.14, 2.13, 2.05, 2.04, 2.27, 3.51, 3.09], "Zn53–O92": [3.2, 3.23, 3.43, 3.46, 3.04, 2.14, 2.13], "Zn53–H246": [2.38, 2.48, 2.44, 2.54, 1.88, 1.79, 1.78], "H246–H247": [0.76, 0.76, 0.75, 0.76, 0.96, 2.33, 2.56]}}, "r²SCAN": {"distance_along_it_angstrom": [0.0, 1.16, 3.64, 6.25, 8.59, 9.98, 11.29], "uncorrected_energy_eV": [0.0, 0.02, -0.38, 0.38, -0.91, -0.8, -0.99], "lengths_angstrom": {"Ga14–H247": [4.06, 4.07, 4.32, 3.39, 1.98, 2.48, 1.93], "In22–H246": [2.29, 2.37, 2.47, 2.21, 1.93, 1.94, 1.96], "In26–O73": [3.18, 3.18, 3.29, 2.65, 2.94, 2.48, 2.34], "In35–O69": [2.31, 2.35, 3.05, 2.87, 2.88, 2.78, 2.92], "In35–H247": [3.05, 3.8, 3.16, 1.97, 1.83, 1.79, 1.87], "Zn53–O73": [2.13, 2.13, 2.04, 2.33, 3.28, 2.43, 3.07], "Zn53–O92": [3.21, 3.23, 3.47, 2.94, 2.15, 2.84, 2.16], "Zn53–H246": [2.33, 2.45, 3.01, 1.84, 1.77, 1.69, 1.76], "H246–H247": [0.76, 0.76, 0.75, 0.97, 2.55, 2.46, 2.58]}}}, "hydrogen's_vibrations_in_r²SCAN": {"moving_atoms_with_all_others_held": ["H246", "H247"], "harmonic_modes_per_cm": {"start": [273, 377, 569, 689, 870, 4113], "top": ["257i", 626, 795, 951, 1099, 1364], "end": [607, 789, 812, 1037, 1255, 1320], "H₂ in the gas": [4437]}, "zero_point_energy_to_add_eV": {"barrier": {"H": -0.127, "D": -0.09}, "top_over_H₂_in_the_gas": {"H": 0.02, "D": 0.02}, "reverse_barrier": {"H": -0.061, "D": -0.043}, "reaction_energy": {"H": -0.066, "D": -0.047}}}, "rates": {"about": "Estimates as (kT/h) exp(−barrier/kT), with any zero-point term above, and with no entropy or tunnelling. They are for atoms that already lie as at that end, so the supply of a reactant isn't in them. A barrier under 0.15 eV has none, nor has a path with no top between its ends, or an end that is held or that lies over a dip. The isotope ratio is from the harmonic partition functions of the modes above. An error of 0.1 eV is a factor of 18 at 125 °C, and of 6 at 400 °C.", "reverse at 125 °C": {"log10_per_second": {"HSE06": -4.2, "HISS": -6.1, "r²SCAN": -3.7, "r²SCAN+rVV10": -3.7, "RPBE": -1.6}, "spread_in_decades": 4.5, "rate_over_that_with_D_for_every_moving_H": 1.8}, "reverse at 400 °C": {"log10_per_second": {"HSE06": 3.0, "HISS": 1.9, "r²SCAN": 3.3, "r²SCAN+rVV10": 3.3, "RPBE": 4.5}, "spread_in_decades": 2.6, "rate_over_that_with_D_for_every_moving_H": 1.6}}, "electrons_in_HSE06": {"gap of amorphous InGaZnO₄, eV": 2.62, "start": {"iao_charges": {"H246": 0.06, "H247": 0.0, "Zn53": 1.48, "In35": 1.12, "In22": 1.25}}, "top": {"iao_charges": {"H246": -0.2, "H247": -0.01, "Zn53": 1.52, "In35": 0.61, "In22": 1.24}, "localised orbitals over the valence edge of amorphous InGaZnO₄": [{"eV": 2.5, "spin": "both", "filling": 1.0, "largest_shares": {"In35": 0.25, "H247": 0.17, "H246": 0.14, "O225": 0.08}}]}, "end": {"iao_charges": {"H246": -0.36, "H247": -0.21, "Zn53": 1.5, "In35": 1.02, "In22": 1.14}, "localised orbitals over the valence edge of amorphous InGaZnO₄": [{"eV": 0.29, "spin": "both", "filling": 1.0, "largest_shares": {"H247": 0.22, "H246": 0.16, "O73": 0.09, "O188": 0.05}}]}}, "ends_in_HSE06": {"start": [{"atom": "H246", "bonds_angstrom": {"H247": 0.757}}, {"atom": "H247", "bonds_angstrom": {"H246": 0.757}}, {"atom": "Zn53", "bonds_angstrom": {"O135": 1.9, "O68": 1.993, "O139": 2.084, "O73": 2.137}, "bond_angles_degrees": [87.1, 88.0, 95.6, 97.4, 124.9, 166.6]}, {"atom": "In35", "bonds_angstrom": {"O188": 2.034, "O225": 2.127, "O94": 2.167, "O209": 2.19, "O69": 2.315}}, {"atom": "In22", "bonds_angstrom": {"O206": 2.03, "O209": 2.139, "O83": 2.191, "O81": 2.202, "O92": 2.339}}], "end": [{"atom": "H246", "bonds_angstrom": {"Zn53": 1.782, "In22": 1.913}, "bond_angles_degrees": [121.2]}, {"atom": "H247", "bonds_angstrom": {"In35": 1.815}}, {"atom": "Zn53", "bonds_angstrom": {"H246": 1.782, "O135": 2.003, "O92": 2.131, "O139": 2.132, "O68": 2.278}}, {"atom": "In35", "bonds_angstrom": {"H247": 1.815, "O188": 2.067, "O209": 2.178, "O225": 2.229, "O94": 2.238}}, {"atom": "In22", "bonds_angstrom": {"H246": 1.913, "O206": 2.056, "O209": 2.122, "O81": 2.198, "O83": 2.317}}]}, "near_atoms_in_HSE06_angstrom": {"start": {"H247": [-0.05, -0.4, -0.82], "H246": [0.54, -0.74, -1.15], "In35": [-1.69, 1.61, 0.89], "Zn53": [1.06, -1.92, 0.85], "In22": [1.3, 1.37, -1.65], "O68": [-0.81, -2.43, 0.38], "O209": [-0.23, 2.38, -0.56], "O198": [-1.67, 0.33, -2.49], "O81": [2.53, 1.32, 0.17], "O135": [2.68, -1.02, 1.27], "O73": [0.33, -1.26, 2.74], "O92": [2.45, -0.67, -1.75], "Ga2": [-1.32, -1.86, 2.19], "In31": [-1.66, -2.41, -1.6], "O225": [-2.33, -0.17, 1.86], "O217": [-3.09, -1.05, -0.87], "O94": [-3.18, 1.5, -0.68], "Ga14": [2.71, 0.7, 2.06], "O124": [0.3, -3.03, -2.25], "O206": [0.44, 1.33, -3.49], "O188": [-0.96, 3.16, 1.99], "Zn50": [3.83, -0.3, -0.35], "O139": [1.89, -3.8, 0.49], "O187": [2.01, 2.14, 3.03], "Zn43": [0.72, -4.5, -0.97], "O83": [2.73, 2.97, -2.06], "Ga9": [3.64, 2.69, -0.41], "Zn51": [-2.96, 0.81, 3.63], "O69": [-3.46, 2.36, 2.18], "In26": [1.31, -4.25, 2.51]}, "top, those over 0.1 Å from the start": {"H247": [0.0, 0.0, 0.0], "H246": [0.51, -0.47, -0.67], "In35": [-1.13, 1.33, 0.94], "Zn53": [1.04, -1.74, 0.61], "O209": [0.05, 2.64, -0.65], "O198": [-1.56, 0.25, -2.42], "O81": [2.64, 1.36, 0.19], "O73": [0.35, -1.45, 2.75], "O92": [2.59, -0.62, -1.76], "In31": [-1.61, -2.28, -1.61], "O225": [-2.49, -0.35, 2.08], "O94": [-2.93, 1.58, -0.57], "O124": [0.37, -2.93, -2.26], "O139": [1.94, -3.69, 0.46], "Zn43": [0.76, -4.41, -1.01], "Ga9": [3.76, 2.72, -0.45], "O69": [-3.52, 2.33, 2.27], "In26": [1.22, -4.14, 2.38]}, "end, those over 0.1 Å from the start": {"H247": [0.4, 0.61, 1.66], "H246": [0.36, -0.31, -0.73], "In35": [-1.11, 1.39, 1.01], "Zn53": [1.3, -1.68, -0.1], "In22": [1.22, 1.2, -1.53], "O209": [-0.05, 2.56, -0.5], "O198": [-1.58, 0.3, -2.46], "O73": [0.41, -1.72, 2.86], "O92": [2.66, -0.95, -1.57], "Ga2": [-1.25, -1.94, 2.1], "O225": [-2.27, -0.26, 1.95], "O94": [-2.81, 1.51, -0.44], "Ga14": [2.48, 0.73, 2.0], "O124": [0.39, -2.95, -2.26], "Zn50": [3.95, -0.19, -0.24], "O139": [1.92, -3.68, 0.31], "O187": [2.01, 2.3, 3.01], "Zn51": [-3.05, 0.83, 3.57], "O69": [-3.57, 2.37, 2.18], "In26": [1.19, -3.87, 2.3]}}, "other_routes_in_r²SCAN": ["Its top lies 0.00 eV over the given one's."], "run_times": ["r²SCAN relaxation in our DFT code (245 atoms): 64 s on 16 vCPUs (AMD EPYC).", "r²SCAN single point with a search for lower states in our DFT code, 5 runs (244 to 246 atoms): 119 to 243 s each on 16 vCPUs (AMD EPYC, Intel Xeon).", "sketches of the reaction's routes from a model of springs: 4 s on 2 vCPUs (AMD EPYC).", "searches for saddles and their ends with a learned potential, and not DFT (246 atoms): 21 s on one shared H100.", "r²SCAN single point in our DFT code, 3 runs (246 atoms): 60 to 69 s each on 16 vCPUs (AMD EPYC).", "r²SCAN relaxation of a reaction's end in our DFT code, 9 runs (244 to 246 atoms): 116 to 252 s each on 16 vCPUs (AMD EPYC, Intel Xeon).", "search of the reaction's routes with the learned potential PET-MAD (246 atoms): 1,342 s on 16 vCPUs (AMD EPYC).", "r²SCAN elastic band in our DFT code, 3 runs (246 atoms): 1,489 to 3,114 s each on 16 vCPUs (AMD EPYC, Intel Xeon).", "HSE06 relaxation in our DFT code (245 atoms): 499 s on 16 vCPUs (AMD EPYC).", "HSE06 single point with a search for lower states in our DFT code, 5 runs (244 to 246 atoms): 33 to 45 s each on one H200.", "HSE06 relaxation of a reaction's end in our DFT code, 3 runs (244 to 246 atoms): 17 to 21 s each on one H200.", "HSE06 elastic band in our DFT code (246 atoms): 171 s on one H200.", "HISS single point with a search for lower states in our DFT code, 5 runs (244 to 246 atoms): 50 to 67 s each on one H200.", "RPBE single point with a search for lower states in our DFT code, 5 runs (244 to 246 atoms): 85 to 338 s each on 16 vCPUs (AMD EPYC, Intel Xeon).", "r²SCAN+rVV10 single point with a search for lower states in our DFT code, 5 runs (244 to 246 atoms): 113 to 275 s each on 16 vCPUs (AMD EPYC, Intel Xeon).", "r²SCAN displacements of hydrogen in our DFT code, 3 runs (246 atoms): 266 to 1,045 s each on 16 vCPUs (AMD EPYC, Intel Xeon)."]}